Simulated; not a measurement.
{"formula": "Sr2CaS3", "space_group": "P-3m1", "property": "infrared spectrum", "method": {"name": "r²SCAN+rVV10, from the harmonic vibrations at Γ and the Born charges, with the response to a field in r²SCAN", "program": "dft", "known_error": "In our tests of r²SCAN on 200 measured infrared and Raman lines of 41 crystals, half of the frequencies were within 1.6% and nine in ten within 7%, soft ones worst, but no intensity was compared with a measurement."}, "notes": ["By symmetry, the optical modes are 2A1g + 2Eg, seen in Raman spectra alone; and 3A2u + 3Eu, seen in infrared spectra alone.", "Only a few kinds of bond are examined in naming a mode's motion, so it may also stretch others.", "The lines are at their harmonic, transverse frequencies. Stability away from Γ wasn't calculated. Intensities are areas, averaged over directions and for a mole of the formula as it's written. A relative one has the largest as 100, and is null where symmetry forbids the line. Brackets give the direction of the field that is absorbed. Only the main shares of the kinetic energy are given.", "The remaining notes are on the crystal's structure and ground state.", "The gap in r²SCAN+rVV10 is typically 20 to 30% too narrow, by our tests."], "structure": {"cell": {"a": 4.173, "c": 10.232}, "sites": [["Sr", "2d", "1/3", "2/3", 0.3278], ["Ca", "1a", 0, 0, 0], ["S", "1b", 0, 0, 0.5], ["S", "2d", "1/3", "2/3", 0.845]], "relaxed_in": "r²SCAN+rVV10", "starting_structure": "a calculated one from the Open Quantum Materials Database"}, "values": {"infrared_active_lines": 6, "strongest_line_cm-1": 209, "its_intensity_km_per_mol": 929, "total_intensity_km_per_mol": 2279, "highest_polar_longitudinal_frequency_cm-1": 320, "lines": [{"frequency_cm-1": 95, "symmetry": "Eg", "relative_intensity": null, "raman_active": true, "kinetic_energy": "Sr 90%"}, {"frequency_cm-1": 117, "symmetry": "Eu (⊥ c)", "relative_intensity": 0, "raman_active": false, "kinetic_energy": "Ca 53%, Sr 25%, S 22%"}, {"frequency_cm-1": 151, "symmetry": "A1g", "relative_intensity": null, "raman_active": true, "kinetic_energy": "Sr 82%, S 18%"}, {"frequency_cm-1": 175, "symmetry": "A2u (∥ c)", "relative_intensity": 15, "raman_active": false, "kinetic_energy": "S 47%, Sr 32%, Ca 21%"}, {"frequency_cm-1": 197, "symmetry": "Eg", "relative_intensity": null, "raman_active": true, "kinetic_energy": "S 90%"}, {"frequency_cm-1": 198, "symmetry": "Eu (⊥ c)", "relative_intensity": 64, "raman_active": false, "kinetic_energy": "S 83%, Sr 17%", "motion": "stretches Sr–S"}, {"frequency_cm-1": 209, "symmetry": "Eu (⊥ c)", "relative_intensity": 100, "raman_active": false, "kinetic_energy": "S 64%, Ca 34%", "motion": "stretches Ca–S"}, {"frequency_cm-1": 211, "symmetry": "A2u (∥ c)", "relative_intensity": 64, "raman_active": false, "kinetic_energy": "S 63%, Ca 31%", "motion": "stretches Sr–S"}, {"frequency_cm-1": 276, "symmetry": "A1g", "relative_intensity": null, "raman_active": true, "kinetic_energy": "S 82%, Sr 18%", "motion": "stretches Sr–S"}, {"frequency_cm-1": 297, "symmetry": "A2u (∥ c)", "relative_intensity": 2, "raman_active": false, "kinetic_energy": "S 60%, Ca 35%"}]}, "ground_state": {"method": "r²SCAN+rVV10", "program": "dft", "energy_above_hull_meV_per_atom": 12, "magnetic_order": "none"}, "notes_on_the_results": {"notes": ["The Born charges, as means over directions and each element's atoms, are 2.37 for Sr, 2.32 for Ca and −2.35 for S."]}, "run_times": {"this_property": ["r²SCAN+rVV10 finite-difference Γ-point phonons with their ground state (6 atoms, 72 k-points): 18 s on 16 vCPUs (AMD EPYC).", "r²SCAN DFPT permittivity and Born charges with their ground state (6 atoms, 72 k-points, further k-points of its own for the field's response): 18 s on 4 vCPUs (AMD EPYC).", "Together these used 6.0 vCPU-minutes."]}}